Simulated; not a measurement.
{"formula": "AlV4S8", "space_group": "F-43m", "property": "surface energy and work function", "of": {"face": "(1 1 0)", "termination": "S, with S at 0.08 Å and V at 0.39 Å beneath it as cut"}, "method": {"name": "r²SCAN on a slab", "program": "dft", "known_error": "In our r²SCAN tests on four faces of Fe and Ni, work functions were 0.25 to 1.0 eV too low, and Fe's mean surface energy matched measurement; other magnets' are untested."}, "notes": ["Those differ slightly, which adds to the error of any difference between the runs, and can by itself fail a check.", "The surface stress is rough: in our test on one face of a metal, it went from 0.8 to 1.9 N/m with the mesh and the thickness.", "The moments are sizes, for each element's outermost atoms, however deep those lie. Each is within a sphere whose radius is about 0.4 of its atom's shortest bond, so a change in that bond at the face changes the value by that alone.", "The cut isn't flat, but goes round some atoms.", "The cut breaks 12.0 V–S (2.55 Å) bonds per nm², for the two new faces together.", "The slab is bare and stoichiometric. A learned potential (PET-OMat) chose its cut and starting positions, from which r²SCAN relaxed it. A reconstruction may have been missed, and no other thickness was tried.", "The remaining notes are on the crystal's structure and ground state.", "Without a U, r²SCAN can turn an insulating sulfide or selenide with moments into a metal, as r²SCAN did GaV₄S₈ in our tests, though most such metals had no gap in HSE06 either.", "r²SCAN can give a metal moments that are too large, or that the real one lacks, and can choose the wrong order."], "caution": "Some of these results are doubtful; see the notes after them.", "structure": {"cell": {"a": 9.701}, "sites": [["Al", "4a", 0, 0, 0], ["V", "16e", 0.3939, 0.3939, 0.3939], ["S", "16e", 0.1346, 0.1346, 0.1346], ["S", "16e", 0.6284, 0.6284, 0.6284]], "relaxed_in": "r²SCAN", "starting_structure": "a calculated one from the Materials Project", "slab": {"atoms": 39, "thickness_A": 10.3, "surface_cell": {"a": 6.86, "b": 9.7, "gamma": 90.0}}}, "values": {"surface_energy_J_per_m2": 0.58, "work_function_eV": null, "tensile_surface_stress_averaged_over_directions_N_per_m": -0.2, "outer_atoms_move_out_from_slab_middle_A": {"S": 0.1}, "moment_within_spheres_of_topmost_atoms_μB": {"V": 0.39}, "their_moment_within_spheres_in_the_crystal_μB": {"V": 1.15}}, "ground_state": {"method": "r²SCAN", "program": "dft", "energy_above_hull_meV_per_atom": 0, "magnetic_order": "ferromagnetic"}, "notes_on_the_results": {"notes": ["The crystal has next to no gap, but the slab has one of 0.21 eV, and its Fermi level is taken at the middle of that. So its levels are unreliable, and aren't given as values.", "The slab was started in the crystal's magnetic order, and no other was tried, but the spins of some V atoms near a face turned over.", "The remaining notes are on the crystal's structure and ground state.", "The V ions lie on a symmetry axis and, by a rough count from the net moment, may have their d level partly filled, and no run started from a Jahn–Teller distortion that alternates from ion to ion. So r²SCAN could have missed a gap that needs such a distortion, or an order of the orbitals or charges."]}, "run_times": {"this_property": ["The learned potential PET-OMat, first guess at the structure, which DFT may not use (13 atoms): 11 s on 4 vCPUs (Intel Xeon).", "The learned potential PET-OMat, screening and relaxations of candidate slabs, 3 runs (at most 96 atoms): from 1.9 min (1 face) to 3.8 min (7 faces) on 16 vCPUs, summing to 7.9 min.", "r²SCAN relaxation in a fixed cell (39 atoms, 36 k-points, spin-polarised, cell with vacuum, 7 steps): 67 s on 16 vCPUs (AMD EPYC).", "r²SCAN single point, 6 runs (spin-polarised): from 32 s (26 atoms, 64 k-points, cell with vacuum) to 3.3 min (13 atoms, 912 k-points) on 16 vCPUs (AMD EPYC), summing to 10 min.", "r²SCAN relaxation in a fixed cell, 2 runs (spin-polarised, cell with vacuum): 5.9 min (26 atoms, 36 k-points, 7 steps) and 23 min (39 atoms, 24 k-points, 8 steps) on 16 vCPUs (AMD EPYC).", "r²SCAN single point with band energies, 2 runs (spin-polarised, cell with vacuum): 49 s (26 atoms, 64 k-points, bands at 7 k-points) and 2.3 min (39 atoms, 48 k-points, bands at 14 k-points) on 16 vCPUs (AMD EPYC).", "Together these used 14 vCPU-hours.", "These runs were for 3 cuts of its faces together."]}}